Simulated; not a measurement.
{"formula": "ScPdBi", "space_group": "F-43m", "property": "effective masses", "method": {"name": "r²SCAN without spin–orbit coupling or phonons, as the bare bands' conductivity masses, averaged over each edge's carriers at 300 K", "program": "The DFT code and BoltzTraP2 26.3.1", "known_error": "In our tests against HSE06 with spin–orbit coupling, r²SCAN's mean masses were 8% off for the electrons of 12 semiconductors and 13% off for the holes of nine, which were mostly too light."}, "notes": ["The distance to the next band is the least at one k-point, among the states within 0.1 eV of the edge.", "Spin–orbit coupling on its heavy atoms can change the masses markedly.", "Spin–orbit coupling splits a degenerate valence top, and in our tests on nine cubic crystals made the holes' density-of-states mass 1.8 times lighter.", "The remaining notes are on the crystal's structure and ground state.", "The ground state's two gaps alone don't show whether spin–orbit coupling has inverted the bands.", "Without spin–orbit coupling, the gap in r²SCAN of a compound of Pb, Bi or Po can be far wider than the real one, as it is in PbTe and Bi₂Te₃."], "caution": "Some of these results are doubtful; see the notes after them.", "values": {"electron_mass_mₑ": 0.72, "electron_density_of_states_mass_mₑ": 2.7, "effective_density_of_conduction_states_at_300_K_per_cm3": 1.1e+20, "conduction_bottom_at": "X", "distance_to_the_next_conduction_band_eV": 0.94, "hole_mass_mₑ": 0.32, "hole_density_of_states_mass_mₑ": 0.99, "effective_density_of_valence_states_at_300_K_per_cm3": 2.5e+19, "valence_top_at": "Γ", "distance_to_the_next_valence_band_eV": 0.0}, "structure": {"cell": {"a": 6.469}, "sites": [["Sc", "4a", 0, 0, 0], ["Pd", "4c", 0.25, 0.25, 0.25], ["Bi", "4b", 0.5, 0.5, 0.5]], "relaxed_in": "r²SCAN", "starting_structure": "a calculated one from the Materials Project"}, "ground_state": {"method": "r²SCAN", "program": "dft", "energy_above_hull_meV_per_atom": 0, "magnetic_order": "none"}, "notes_on_the_results": {"notes": ["Three bands meet at the valence top.", "Spin–orbit coupling may invert these bands, which would make these masses false."]}, "run_times": {"this_property": ["r²SCAN single point with band energies, 6 runs (3 atoms, 7×7×7 k-mesh): from 6 s (bands at 35 k-points) to 11 s (bands at 320 k-points) on 4 vCPUs (AMD EPYC), summing to 50 s.", "BoltzTraP2, band interpolation and Boltzmann transport (3 atoms, 4 bands, 525 irreducible k-points): 29 s on 4 vCPUs (Intel Xeon).", "Together these used 5.3 vCPU-minutes."]}}